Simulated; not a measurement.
{"formula": "BaMn(CO3)2", "space_group": "R-3", "property": "surface energy and band edges", "of": {"face": "(1 0 -1 4)", "termination": "O, with O at 0.44 Å and O at 0.75 Å beneath it as cut"}, "method": {"name": "r²SCAN+U (U = 1.7 eV on Mn) on a slab, with HSE06 for the band edges that are marked so", "program": "dft", "known_error": "Magnets with a gap are untested, and on ten faces of other crystals ionisation energies were on average 0.8 eV too low in r²SCAN and 0.4 eV off in HSE06, and up to 1.7 and 1.1 too low. No slab in those tests had a U."}, "notes": ["The slab was started in the crystal's magnetic order, and no other was tried at the face.", "The moments are sizes, for each element's outermost atoms, however deep those lie. Each is within a sphere whose radius is about 0.4 of its atom's shortest bond, so a change in that bond at the face changes the value by that alone.", "The cut breaks 9.5 Ba–O (2.78 to 3.21 Å) and 4.8 Mn–O (2.16 Å) bonds per nm², for the two new faces together.", "With a U, the d or f electrons at a face may have several states, and no other was sought.", "The slab is bare and stoichiometric. A learned potential (PET-OMat) chose its cut and starting positions, from which r²SCAN+U relaxed it, with its middle held. A reconstruction may have been missed.", "The remaining notes are on the crystal's structure and ground state.", "In our tests on oxides of divalent Mn or Ni, the gap in r²SCAN with a U was mostly too narrow, by up to 1.8 eV.", "r²SCAN+U can choose the wrong magnetic order, or give one to a crystal that really has none."], "structure": {"cell": {"a": 5.103, "c": 17.265}, "sites": [["Ba", "3a", 0, 0, 0], ["Mn", "3b", 0, 0, 0.5], ["C", "6c", 0, 0, 0.2417], ["O", "18f", 0.0484, 0.4738, 0.9103]], "relaxed_in": "r²SCAN+U (U = 1.7 eV on Mn)", "starting_structure": "a calculated one from the Open Quantum Materials Database", "slab": {"atoms": 120, "thickness_A": 18.5, "surface_cell": {"a": 9.69, "b": 9.69, "gamma": 63.6}}}, "values": {"surface_energy_J_per_m2": 0.39, "ionisation_energy_eV": 5.26, "electron_affinity_eV": 1.15, "ionisation_energy_hse06_eV": 5.94, "electron_affinity_hse06_eV": 0.79, "gap_at_face_eV": 4.12, "tensile_surface_stress_averaged_over_directions_N_per_m": 1.0, "outer_atoms_move_out_from_slab_middle_A": {"O": -0.16}, "moment_within_spheres_of_topmost_atoms_μB": {"Mn": 4.19}, "their_moment_within_spheres_in_the_crystal_μB": {"Mn": 4.27}}, "ground_state": {"method": "r²SCAN+U", "program": "dft", "energy_above_hull_meV_per_atom": 15, "magnetic_order": "antiferromagnetic"}, "run_times": {"this_property": ["The learned potential PET-OMat, first guess at the structure, which DFT may not use (20 atoms): 9 s on 4 vCPUs (AMD EPYC).", "The learned potential PET-OMat, screening and relaxations of candidate slabs, 5 runs: from 7 s (at most 96 atoms) to 8.8 min (at most 200 atoms, 5 faces) on 16 vCPUs (Intel Xeon), summing to 21 min.", "r²SCAN+U relaxation in a fixed cell, 8 runs (spin-polarised, cell with vacuum): from 1.7 min (60 atoms, 6 k-points, 6 steps) to 13 min (180 atoms, 4 k-points, 10 steps) on 16 vCPUs (Intel Xeon), summing to 46 min.", "r²SCAN+U single point, 13 runs (spin-polarised): from 13 s (20 atoms, 56 k-points) to 6.7 min (180 atoms, 6 k-points, cell with vacuum) on 16 vCPUs (Intel Xeon), summing to 32 min.", "r²SCAN+U single point with band energies, 5 runs (spin-polarised): from 14 s (20 atoms, 30 k-points, bands at 1 k-point) to 23 min (180 atoms, 6 k-points, bands at 17 k-points, cell with vacuum) on 16 vCPUs (Intel Xeon), summing to 54 min.", "r²SCAN+U single point with band energies (20 atoms, 24 k-points, bands at 1 k-point, spin-polarised): 16 s on 4 vCPUs (Intel Xeon).", "HSE06 single point with band energies (20 atoms, 24 k-points, bands at 3 k-points, spin-polarised): 80 s on 16 vCPUs (Intel Xeon).", "HSE06 single point, 2 runs (4 k-points, spin-polarised, cell with vacuum): 4.6 min (60 atoms) and 6.4 min (80 atoms) on 16 vCPUs (Intel Xeon).", "Together these used 44 vCPU-hours.", "These runs were for 4 cuts of its faces together."]}}